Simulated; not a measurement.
{"formula": "Zn4SeS3", "space_group": "R3m", "property": "point defect", "of": {"defect": "interstitial H"}, "method": {"name": "r²SCAN supercell at one k-point, searched from several starting structures in PBEsol, corrected for its size, and set against HSE06's band edges", "program": "VASP 6.6.1, with our DFT code for the band edges and the permittivity, and pydefect 0.10.1 for the correction", "known_error": "Hydrogen's levels were 0.07 eV from measured ones on average in eight semiconductors; formation energies were 0.5 eV off for Schottky and Frenkel pairs, nearly all in halides, and a like calculation of neutral oxygen vacancies was 0.8 eV off."}, "notes": ["Charges from +1 to −1 were calculated, in a supercell of 56 atoms whose images lie 10.2 Å apart. There, at one mean-value k-point, away from Γ, VASP relaxed twelve defect structures with PBEsol, and then, with r²SCAN, the best at each charge that the defect held. A relaxation stops, often at its first step in the second functional, once it is predicted to gain under 4 meV more in the first or 8 meV in the second, and that gain is counted. One that runs out of steps may have up to 50 meV left. The size correction (after Kumagai and Oba) uses a static permittivity of 8.8.", "H₂ is taken as no richer than at 1000 K and 1 bar, and all else is at 0 K. Steam and hydrogen's other gaseous compounds are counted only as solids at 0 K, so in a crystal that hydrogen reduces easily the true formation energy is higher.", "Only its likeliest places were calculated, so a lower one may have been missed. Only the nearest neighbours are listed, so longer bonds may be left out. HSE06 often makes so wide a gap too narrow, by a few tenths of an eV or, in the widest, by over 2 eV, so levels may lie further from one edge or both than is given, and one just inside the true gap may be missed. The edges' error also passes into the formation energies of charged states, and of those with a shallow or localised carrier.", "The remaining notes are on the crystal's structure and ground state.", "The gap in r²SCAN is typically 20 to 30% too narrow, by our tests."], "structure": {"cell": {"a": 3.859, "c": 37.837}, "sites": [["Zn", "3a", 0, 0, 0], ["Zn", "3a", 0, 0, 0.2445], ["Zn", "3a", 0, 0, 0.4963], ["Zn", "3a", 0, 0, 0.748], ["Se", "3a", 0, 0, 0.3092], ["S", "3a", 0, 0, 0.0615], ["S", "3a", 0, 0, 0.558], ["S", "3a", 0, 0, 0.8097]], "relaxed_in": "r²SCAN", "starting_structure": "a calculated one from the Alexandria database"}, "values": {"host_band_gap_eV": 2.72, "stable_charges": [1, -1], "transition_levels": [{"charges": "+1/-1", "above_valence_band_eV": 1.67, "below_conduction_band_eV": 1.05}], "formation_energy_with_fermi_level_at_valence_band_top_eV": {"+1": 0.82, "-1": 4.17}, "formation_energy_with_fermi_level_in_mid_gap_eV": 2.18, "growth_for_these_energies": {"favours_the_defect": "most", "chemical_potentials_from_elements_at_0_K_eV": {"H": -0.71}, "in_equilibrium_with": ["H₂ gas at 1000 K and 1 bar"]}}, "ground_state": {"method": "r²SCAN", "program": "our DFT code", "energy_above_hull_meV_per_atom": 10, "magnetic_order": "none"}, "notes_on_the_results": {"notes": ["Aligned by the mean electrostatic potential, HSE06's valence-band top lies 0.37 eV below r²SCAN's, and its conduction-band bottom 0.21 eV above r²SCAN's, whose gap is 2.14 eV with the supercell's settings. Unless it is said below, a deep level stays put while those edges move, so its depth changes by that edge's shift.", "The level (+1/−1) takes more than one electron at once (negative U), and there the charge 0 lies 0.44 eV higher with its electron self-trapped (and its self-interaction taken out).", "At a charge of +1, it has 1 S at 1.35 Å, and one Zn atom has moved 0.8 Å away from it. At a charge of −1, it has 2 Zn at 1.77 Å.", "The following capture's numbers are only for information, and aren't settled, since one of its two states is never stable. At a charge of 0 the defect can capture a hole from the valence-band top, which frees 2.11 eV. The atoms then move, by 4.0 amu^½ Å in mass-weighted distance, and give 1.13 eV to phonons, so the emission peaks at 0.98 eV. Of that relaxation, 0.10 eV is the correction for the cell's size, mostly for the ions' polarisation beyond it. The motion and its forces are only those within the cell. By the forces that set off that motion, the phonons' mean energy is 147 meV, and so the Huang–Rhys factor is 7.7. That makes the band 0.96 eV wide at half its height in the cold, and 0.96 eV at 300 K. The two states' parabolas cross 0.21 eV up, which is the classical barrier to capture without light. Any error in HSE06's gap passes into these energies. This capture is at the level (+1/0), 2.11 eV above the valence-band top and 0.61 eV below the conduction-band bottom. That isn't among the levels above, since the state at a charge of 0 misses being stable by 0.44 eV where it comes nearest. In that state the electron traps itself. 34% of its orbital is on one S, with 22% on one Zn and 14% on one H nearby. The S's bond to H, of 1.35 Å, lengthens by 0.31 Å, and its 3 bonds to Zn, of 2.42 Å, shorten by 0.09 Å. The S moves 0.24 Å relative to those neighbours.", "With the Fermi level at the valence-band top, the formation energy is 2.93 eV at a charge of 0. By these runs that charge is never stable."]}, "run_times": {"this_property": ["Our DFT code, r²SCAN single point (8 atoms, 100 k-points): 6 s on 4 vCPUs (AMD EPYC).", "Our DFT code, HSE06 single point (8 atoms, 100 k-points): 10 min on 16 vCPUs (AMD EPYC).", "Our DFT code, r²SCAN single point with band energies (8 atoms, 128 k-points, bands at 4 k-points): 7 s on 4 vCPUs (Intel Xeon 6975P-C).", "Our DFT code, r²SCAN DFPT Γ-point phonons, permittivity and Born charges with their ground state (8 atoms, 98 k-points, 392-point k-mesh for the density and further k-points of its own for the field's response): 34 s on 16 vCPUs (AMD EPYC).", "pydefect, finite-size charge corrections, 16 runs: 2 to 4 s each on 4 vCPUs (AMD EPYC), summing to 51 s.", "Its runs, timed or not, include those on the perfect crystal, and any on an element, but not those behind its hull of competing phases."]}}